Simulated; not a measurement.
{"formula": "Nd2O3", "space_group": "P-3m1", "property": "large polarons", "method": {"name": "r²SCAN, by Fröhlich's model and Feynman's solution of it, from the band masses, the Born charges and the vibrations at Γ", "program": "our DFT code", "known_error": "In our tests on six simple semiconductors and halides, the electrons' coupling lay within 20% of the value that follows from measurements in five (listed by Devreese, arXiv:cond-mat/0004497) and was half of it in CuCl (whose measured phonon we took from memory), and holes, edges of d or f bands and compounds of Pb, Bi or Po weren't tested; none of those tests used our PAW files with 4f in the core."}, "notes": ["With 4f held in the core, the band edges are those of the other electrons, and the real crystal may have a 4f level between them.", "Masses are in electron masses, at the polar phonons' energy from each band edge, and α is the Fröhlich coupling. The model leaves out short-range forces, which can trap a carrier whatever its α.", "The remaining notes are on the crystal's structure and ground state.", "A real form can lie above another if it is made at high pressure or temperature. DFT can also misrank two forms, as r²SCAN puts rutile above anatase, and hcp Co above bcc.", "Nd is calculated as trivalent, with its 4f electrons held in the core, so their moment and levels are left out. Its PAW file is pslibrary's, regenerated with an added f projector that was set by agreement with VASP.", "The gap in r²SCAN is usually too narrow, but the 4f levels that are left out, above all Pr's and Tb's, can really lie inside a wide gap, and make the real one narrower still."], "caution": "The crystal's structure or ground state is in some doubt; see the notes after the results.", "structure": {"cell": {"a": 3.851, "c": 6.03}, "sites": [["Nd", "2d", "1/3", "2/3", 0.2478], ["O", "1a", 0, 0, 0], ["O", "2d", "1/3", "2/3", 0.6454]], "relaxed_in": "r²SCAN", "starting_structure": "a calculated one from the Materials Project"}, "values": {"electron_frohlich_coupling": 2.35, "electron_polaron_binding_meV": 152, "electron_polaron_mass_m_e": 1.3, "hole_frohlich_coupling": 3.27, "hole_polaron_binding_meV": 214, "hole_polaron_mass_m_e": 3.9, "mean_longitudinal_polar_phonon_meV": 63}, "ground_state": {"method": "r²SCAN", "program": "our DFT code", "energy_above_hull_meV_per_atom": 6, "magnetic_order_without_4f_moments": "none"}, "notes_on_the_results": {"notes": ["ε∞ is 4.39 and ε₀ is 20.4, and 1/ε∞ − 1/ε₀, as a mean over directions, is 0.179. The longitudinal polar modes that screen most lie between 41 and 73 meV.", "Electrons, at K: the conductivity mass is 0.81, and α uses ⟨√m⟩² = 0.78. Summed over the polar modes, α is 2.35, and with a mean phonon of 62 meV the length √(ħ/2mω) is 8.8 Å. The polaron is bound by 152 meV, and its mass is 1.3.", "Holes, at Γ: the conductivity mass is 1.7, and α uses ⟨√m⟩² = 1.5. Summed over the polar modes, α is 3.27, and with a mean phonon of 63 meV the length √(ħ/2mω) is 6.3 Å. The polaron is bound by 214 meV, and its mass is 3.9. With the band's anisotropy, the coupling adds to the polaron's mass, to first order, as α = 3.82 would in a round band. By direction and band, the masses run from about 0.62 to 3.1 or more, so one mass stands for them only roughly.", "Each band within 0.12 eV of an edge is calculated out to 0.4 Å⁻¹ from it, and interpolated smoothly between the calculated directions. The conductivity mass is from the carriers' mean squared speed in those bands, by Boltzmann's weights. Their kT is set to two fifths of the phonons' energy, so that a parabolic band's current would be carried at that energy.", "For the coupling and the range of masses, a band is taken as a parabola in each direction, which understates α and the polaron's mass where it flattens further out. Where it doesn't reach the phonons' energy, the parabola is fitted where it comes nearest to that, and is rough. In the coupling, a split-off band counts by its Boltzmann factor at 300 K, or is left out if it's over 0.04 eV away and flat in some direction. A polaron's mass is the conductivity mass times the factor that Feynman's whole solution gives for the ellipsoid that best fits its band.", "The remaining notes are on the crystal's structure and ground state.", "The crystal lies 6 meV per atom above another structure of this formula, a measured one (COD 1537846) in space group Ia-3."]}, "run_times": {"this_property": ["Our DFT code, r²SCAN DFPT Γ-point phonons, permittivity and Born charges with their ground state (5 atoms, 144 k-points, 144-point k-mesh for the field's response in a reduced basis, 864-point k-mesh for the sum of the electric susceptibility): 3.0 min on 4 vCPUs (Intel Xeon).", "Our DFT code, r²SCAN single point with band energies, 5 runs (5 atoms, 144 k-points): from 7 s (bands at 1 k-point) to 10 s (bands at 71 k-points) on 4 vCPUs (Intel Xeon), summing to 40 s.", "Together these used 14 vCPU-minutes."]}}